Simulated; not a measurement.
{"formula": "VMn2Ru", "space_group": "F-43m", "property": "Mössbauer parameters", "of": {"nucleus": "99Ru"}, "method": {"name": "r²SCAN", "program": "dft", "known_error": "In our tests its isomer shifts missed 11 measured ones by 0.06 mm/s on average, of a range of 1.9."}, "notes": ["The parameters are for atoms at rest. Velocities are for the γ ray of 89.4 keV.", "The hyperfine field rests on the calculated magnetic order, leaves out its orbital and dipolar parts, which can be as large, and isn't given as a value. In our tests on two oxides, with parallel spins, it was 0.9 and 2.9 times the measured one.", "The isomer shift is against Ru metal, from the density at the nucleus by a straight line that is fitted to the measured shifts of 11 sites. Four of those are complex ions, which we calculated in salts of our own choice.", "The remaining notes are on the crystal's structure and ground state.", "r²SCAN can give a metal moments that are too large, or that the real one lacks, and can choose the wrong order.", "r²SCAN's large moments on Mn made several metals' volumes over 5% too large in our tests."], "values": {"sites": {"Ru": {"isomer_shift_mm_per_s": 0.04, "quadrupole_coupling_mm_per_s": 0, "contact_hyperfine_field_T": null}}}, "structure": {"cell": {"a": 6.023}, "sites": [["V", "4a", 0, 0, 0], ["Mn", "4b", 0.5, 0.5, 0.5], ["Mn", "4c", 0.25, 0.25, 0.25], ["Ru", "4d", 0.75, 0.75, 0.75]], "relaxed_in": "r²SCAN", "starting_structure": "a calculated one from the Open Quantum Materials Database"}, "ground_state": {"method": "r²SCAN", "program": "dft", "energy_above_hull_meV_per_atom": 58, "magnetic_order": "ferrimagnetic"}, "notes_on_the_results": {"notes": ["At Ru the calculation gives a contact hyperfine field of −26.3 T, counted as positive along the crystal's net spin moment.", "By Löwdin's projections, Ru's d orbitals hold 7.55 electrons. These counts move charge from anions to cations, so they compare only between sites with like neighbours, and to about 0.03 electron."]}, "run_times": {"this_property": ["r²SCAN single point with electric field gradients (4 atoms, 26×26×26 k-mesh, spin-polarised): 90 s on 16 vCPUs (Intel Xeon).", "r²SCAN single point with electric field gradients (4 atoms, 19×19×19 k-mesh, spin-polarised): 2.2 min on 4 vCPUs (Intel Xeon).", "r²SCAN single point (4 atoms, 16×16×16 k-mesh, spin-polarised): 93 s on 4 vCPUs (Intel Xeon).", "Together these used 39 vCPU-minutes."]}}